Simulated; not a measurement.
{"series": "Permittivity and gap: rutile TiO₂ with 2 M for Ti and 1 O vacancy in 8 formula units, in the lowest arrangement found, as a (001) film at −2% biaxial strain", "what_changes": "M", "about": "These values are gathered from the members' own records, and the series may have further members that aren't given here. A pair of members is compared in the methods that have both. The methods disagree on it if two put it in opposite orders, each by more than any stated margin, and it's otherwise too close to tell if one is within that margin. Signs are counted likewise. A percentage is null where the mean size is within the margin. Agreement between methods doesn't show that they're right.", "quantities": [{"quantity": "1000 over the static permittivity normal to the film", "methods_and_checks": ["DFT in VASP at 0 K, in small ordered cells, from structures that the learned potential PET-MAD proposed. Each functional has its own relaxations. A ferroelectric cell's permittivity is that of one frozen domain. So a dopant or strain that makes it more polar can lower it here, and yet raise it at room temperature, by bringing the Curie point nearer. No such permittivity has a check against measurements. Of the checks against measurements that bear on such cells, r²SCAN+rVV10 passed 1 and missed 4, as the members' records say. It missed the check of changes with doping and alloying. A doped cell is one arrangement in one shape of cell, either of which can decide the sign of a change. Undoped rutile TiO₂ is much too soft here. Its permittivity in r²SCAN+rVV10 is about 270 along a and 440 along c, against a measured 90 and 167 at room temperature, and 115 and 251 at 4 K (Samara and Peercy). So it probably turns polar too readily with strain or dopants. In PBEsol even the stress-free crystal distorts, by its vibration at (½, ½, ¼), which the real one doesn't."], "agreement": {"margin": 0.5, "all methods": {"on_each_pair's_order": {"agree": 8, "disagree": 1, "too_close_to_tell": 1}}, "PBEsol against r²SCAN+rVV10": {"on_each_pair's_order": {"agree": 9, "disagree": 0, "too_close_to_tell": 1}, "mean_difference": -1.6, "mean_absolute_difference_as_percent_of_the_mean_size": 6.9}}}, {"quantity": "1000 over the mean static permittivity", "methods_and_checks": ["DFT in VASP at 0 K, in small ordered cells, from structures that the learned potential PET-MAD proposed. Each functional has its own relaxations. A ferroelectric cell's permittivity is that of one frozen domain. So a dopant or strain that makes it more polar can lower it here, and yet raise it at room temperature, by bringing the Curie point nearer. No such permittivity has a check against measurements. Of the checks against measurements that bear on such cells, r²SCAN+rVV10 passed 1 and missed 4, as the members' records say. It missed the check of changes with doping and alloying. A doped cell is one arrangement in one shape of cell, either of which can decide the sign of a change. Undoped rutile TiO₂ is much too soft here. Its permittivity in r²SCAN+rVV10 is about 270 along a and 440 along c, against a measured 90 and 167 at room temperature, and 115 and 251 at 4 K (Samara and Peercy). So it probably turns polar too readily with strain or dopants. In PBEsol even the stress-free crystal distorts, by its vibration at (½, ½, ¼), which the real one doesn't."]}, {"quantity": "the permittivity between fields of ±1 MV/cm normal to the film", "methods_and_checks": ["DFT in VASP at 0 K, in small ordered cells, from structures that the learned potential PET-MAD proposed. Each functional has its own relaxations. Of the checks against measurements that bear on such cells, r²SCAN+rVV10 passed none and missed 1, as the members' records say. A doped cell is one arrangement in one shape of cell, either of which can decide the sign of a change."], "agreement": {"margin": 1.9, "all methods": {"on_each_pair's_order": {"agree": 8, "disagree": 0, "too_close_to_tell": 2}}, "PBEsol against r²SCAN+rVV10": {"on_each_pair's_order": {"agree": 9, "disagree": 0, "too_close_to_tell": 1}, "mean_difference": 3.98, "mean_absolute_difference_as_percent_of_the_mean_size": 8.3}}}, {"quantity": "the gap, in eV", "methods_and_checks": ["DFT in VASP at 0 K, in small ordered cells, from structures that the learned potential PET-MAD proposed. Each functional has its own relaxations, but for the hybrids and any G₀W₀, which are on the r²SCAN+rVV10 structures. Of the checks against measurements that bear on such cells, HSE06 passed 1 and missed none, as the members' records say. A doped cell is one arrangement in one shape of cell, either of which can decide the sign of a change."], "agreement": {"margin": 0.02, "all methods": {"on_each_pair's_order": {"agree": 10, "disagree": 0}}, "PBEsol against r²SCAN+rVV10": {"on_each_pair's_order": {"agree": 10, "disagree": 0}, "mean_difference": -0.406, "mean_absolute_difference_as_percent_of_the_mean_size": 14.6}, "HSE06 against r²SCAN+rVV10": {"on_each_pair's_order": {"agree": 10, "disagree": 0}, "mean_difference": 1.25, "mean_absolute_difference_as_percent_of_the_mean_size": 45.1}, "dielectric-dependent hybrid against r²SCAN+rVV10": {"on_each_pair's_order": {"agree": 10, "disagree": 0}, "mean_difference": 1.25, "mean_absolute_difference_as_percent_of_the_mean_size": 44.8}}}]}